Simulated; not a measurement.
{"formula": "NiCoPd2Te6", "space_group": "R3", "property": "magnetic ground state among collinear orders", "method": {"name": "r²SCAN", "program": "dft", "known_error": "On metals of V to Ni other than oxides and halides in our tests, it told rightly whether a magnet has a net moment or is an antiferromagnet in 82 of 96, made strong magnets' net moments 14% too large on average, and gave moments to 13 of 22 that have no magnetic order. Its competing phases and elements may have used any of our builds. Put on one zero, their energies agreed within 0.13 meV per atom in nine of ten, but about one magnetic run in fifty ended in another state."}, "notes": ["The moments are spins alone, and a site's is that within a sphere whose radius is about 0.4 of its atom's shortest bond.", "The values with spin–orbit coupling rest on a further run, with no atom moved and the spins started along c. All the others leave it out.", "Moments that are too large can reverse the polarisation's sign, as they do in iron.", "In our tests r²SCAN made most magnetic metals' net moments too large, a few by over half. A weak moment can be several times too large, and even a large one may not be real."], "caution": "Some of these results are doubtful; see the notes after them.", "structure": {"cell": {"a": 6.789, "c": 17.515}, "sites": [["Ni", "3a", 0, 0, 0], ["Co", "3a", 0, 0, 0.5012], ["Pd", "3a", 0, 0, 0.302], ["Pd", "3a", 0, 0, 0.8029], ["Te", "9b", -0.0189, 0.632, 0.2363], ["Te", "9b", 0.0362, 0.3559, 0.0704]], "relaxed_in": "r²SCAN", "starting_structure": "a calculated one from the Alexandria database"}, "values": {"magnetic_order": "ferromagnetic", "kind_of_order_is_decided_in_this_method": true, "net_moment_μB_per_formula_unit": 1.54, "magnetisation_T": 0.077, "site_moments_μB": {"Ni": 0.65, "Co": 1.09}, "spin_polarisation_at_fermi_level_percent": -8, "with_spin_orbit": {"sizes_of_spin_moments_μB": {"Ni": 0.62, "Co": 1.09}, "net_spin_moment_μB_per_formula_unit": 1.42}, "without_it_on_the_same_k_points": {"sizes_of_spin_moments_μB": {"Ni": 0.6, "Co": 1.04}, "net_spin_moment_μB_per_formula_unit": 1.24}, "list_of_orders": [{"order": "parallel spins", "energy_meV_per_magnetic_atom": 0}, {"order": "spins opposed in 1/6 of the Co–Ni pairs at 4.87 Å, 1/6 at 4.90 Å and 1/3 of the Co–Co pairs at 7.03 Å", "energy_meV_per_magnetic_atom": 10.0}, {"order": "spins opposed in all of the Co–Co pairs at 7.03 Å (no moment on Ni)", "energy_meV_per_magnetic_atom": 14.7}]}, "ground_state": {"method": "r²SCAN", "program": "dft", "energy_above_hull_meV_per_atom": 82}, "notes_on_the_results": {"notes": ["By their coarse meshes of k-points, the list's energies can be several meV off.", "The polarisation is averaged over about 0.1 eV, and is negative since it favours the minority spin.", "This is the lowest state found from 22 collinear starts. The list's distances and energies, per Ni or Co atom, are from rougher runs with fewer k-points, on the structure relaxed from parallel spins. With the two compared states relaxed and with the full k-points, the best other state of short period (spins opposed in all of the Co–Co pairs at 7.03 Å) lies 11.4 meV per Ni or Co atom higher. An order that turns over less often, as with two layers up and two down, or unevenly, as with one spin in four, lies closer to parallel spins, at +8.9 meV per Ni or Co atom with the full k-points, but isn't counted as the best other state. The list leaves out further states, from +17.0 up."]}}